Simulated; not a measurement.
{"formula": "AgAlTe2", "space_group": "I-42d", "property": "the gap and the moments in HISS, a hybrid with two range separations", "method": {"name": "a middle-range hybrid, starting from the crystal as relaxed in r²SCAN+rVV10", "program": "dft", "run_in": "HISS", "in_general": "HISS has exact exchange only at middle range (Lucero et al., 2012). Spin–orbit coupling and zero-point motion are left out. Allowing for those, in our tests it usually beat HSE06 in main-group semiconductors above 1.5 eV (tetrahedral ones mostly within 0.3), copper and silver halides, and wide-gap ionic crystals, though there it stays too narrow. Narrower gaps were too wide, and transition-metal oxides' by up to 3 eV. The DFT code gives the levels and the moments, and our own scripts find the band edges among them.", "caveats": ["Spin–orbit coupling, which is left out, may narrow this gap. In our tests on 257 tellurides, pooled over methods from PBE and r²SCAN to hybrids and G₀W₀, it took 0.2 eV off the gap in the median, and up to 0.6.", "The authors of HISS fitted its three parameters partly to the band gaps of a small set of solids, and this crystal may have been among them."]}, "notes": ["The DFT code calculated the crystal as relaxed in r²SCAN+rVV10, with no atom moved, in HISS, which has exact exchange only at middle range, on PBE: at most 36%, where two electrons are 0.8 Å apart, and none where they meet or are far apart."], "values": {"band_gap_by_HISS_in_eV": 2.52, "excess_of_the_least_direct_gap_over_the_band_gap_by_HISS_in_eV": 0}, "structure": {"cell": {"a": 6.344, "c": 12.019}, "sites": [["Ag", "4a", 0, 0, 0], ["Al", "4b", 0, 0, 0.5], ["Te", "8d", 0.2706, 0.25, 0.125]], "relaxed_in": "r²SCAN+rVV10", "starting_structure": "a measured one from the Crystallography Open Database"}, "notes_on_the_results": {"notes": ["Band gap (HISS): 2.52 eV, direct, at Γ. Spin–orbit coupling, which is left out, may narrow this gap. In our tests on 257 tellurides, pooled over methods from PBE and r²SCAN to hybrids and G₀W₀, it took 0.2 eV off the gap in the median, and up to 0.6. r²SCAN+rVV10's own gap is 1.71 eV, and direct."]}, "run_times": {"this_calculation": ["HISS single point with band energies (8 atoms, 75 k-points, bands at 5 k-points): 81 s on 16 vCPUs (AMD EPYC)."]}}